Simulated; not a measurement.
{"formula": "Ag2HgGeTeS3", "space_group": "Cm", "property": "Pockels effect", "method": {"name": "r²SCAN perturbation theory for χ⁽²⁾, the Raman tensors and the Born charges, and r²SCAN+rVV10 finite displacements for the vibrations at Γ, in a clamped cell at 0 K and at low optical frequency", "program": "The DFT code, with our own scripts for combining those by Veithen, Gonze and Ghosez's formula", "known_error": "The error of these figures isn't known, since our tests against measurement counted no such run."}, "notes": ["The values leave out spin–orbit coupling.", "The remaining notes are on the crystal's structure and ground state.", "r²SCAN+rVV10 puts Cu's and Ag's filled d levels too high, so such a compound's gap is typically 0.6 to 1.1 eV too narrow, and can close."], "caution": "Some of these results are doubtful; see the notes after them.", "values": {"largest_r_pm_per_V": null, "largest_n3r_pm_per_V": null, "largest_n3r_over_the_permittivity_along_the_field_pm_per_V": null}, "structure": {"cell": {"a": 8.299, "b": 7.956, "c": 7.139, "beta": 124.1}, "sites": [["Ag", "4b", 0, 0.1998, 0], ["Hg", "2a", 0.4423, 0, 0.477], ["Ge", "2a", 0.9406, 0, 0.4612], ["Te", "2a", 0.3139, 0, 0.7557], ["S", "2a", 0.8216, 0, 0.6726], ["S", "4b", 0.3535, 0.2756, 0.2332]], "relaxed_in": "r²SCAN+rVV10", "starting_structure": "a calculated one from the Open Quantum Materials Database"}, "ground_state": {"method": "r²SCAN+rVV10", "program": "dft", "energy_above_hull_meV_per_atom": 41, "magnetic_order": "none"}, "notes_on_the_results": {"notes": ["This run failed a check, so its figures are only in these notes, as calculated, and aren't given as values. In r²SCAN+rVV10 the gap is only 0.23 eV, under our limit of 0.3 eV, below which a response of third order may be far off. In r²SCAN+rVV10 the least direct gap is only 0.32 eV, under our limit of 0.7 eV, below which a response of third order depends strongly on the gap, and may not be converged.", "The electrons' response keeps r²SCAN's own gap, which is about 0.3 eV on its k-mesh, though a mesh can miss the band edges. The cell is clamped, as above its acoustic resonances, so the part that a piezoelectric strain adds is left out.", "r in pm/V, with its electrons' and its ions' parts in brackets, and x along a, y along b and z normal to both: r₁₁ = −10.4 (−6.01, −4.38), r₁₃ = −7.77 (−4.11, −3.66), r₅₁ = −6.78 (−4.23, −2.54), r₂₁ = +4.22 (−0.08, +4.30), r₅₃ = −3.90 (−2.63, −1.27), r₃₃ = −2.53 (−3.46, +0.92), and the other independent entries are smaller.", "The largest coefficient for any polarisation of the light and direction of the field is 17.3 pm/V, for light polarised at θ = 61° from z and φ = 0° from x, and a field at θ = 55° from z and φ = 0° from x. The clamped permittivity along that field is 14.9.", "Of that coefficient, taken as positive, the electrons give +10.8 pm/V and the ions +6.49. The ions' largest part comes from the vibration at 31 cm⁻¹ (+4.58 pm/V, with its kinetic energy 47% on Hg and 37% on Ag).", "The electrons' refractive index n at low frequency is 2.981 for light polarised at θ = 17° from z and φ = 180° from x; 2.985 along b; 3.055 at θ = 73° from z and φ = 0° from x (x lies along a, and z is normal to a and b). A field E changes the refractive index n by −n³rE/2.", "The product n³r reaches 490 pm/V, for about the same light and field as r.", "The ratio of n³r to the clamped permittivity along the field reaches 33.0 pm/V, for light polarised at θ = 62° from z and φ = 0° from x, and a field at θ = 47° from z and φ = 0° from x. There n is 3.052, the clamped permittivity is 14.7, and r is 17.1 pm/V, of which the electrons give +10.6 pm/V and the ions +6.45. The ions' largest part comes from the vibration at 31 cm⁻¹ (+4.57 pm/V, with its kinetic energy 47% on Hg and 37% on Ag)."]}, "run_times": {"this_property": ["r²SCAN DFPT Raman tensors and χ⁽²⁾ with their ground state (8 atoms, 4×4×4 k-mesh, 384-point k-mesh for the density and further k-points of its own for the field's response): 16 min on 16 vCPUs (Intel Xeon).", "r²SCAN+rVV10 finite-difference Γ-point phonons with their ground state, 2 runs (8 atoms): 2.8 min (200 k-points) and 9.2 min (768 k-points) on 16 vCPUs (AMD EPYC).", "r²SCAN DFPT permittivity and Born charges with their ground state (8 atoms, 200 k-points, further k-points of its own for the field's response): 1.9 min on 16 vCPUs (AMD EPYC).", "Together these used 7.8 vCPU-hours."]}}